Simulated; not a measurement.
{"formula": "Rh2VSn", "space_group": "I4/mmm", "property": "phonon spectrum", "method": {"name": "harmonic phonons by finite displacements in r²SCAN", "program": "The DFT code for the forces and phonopy 4.13 for the interpolation, with our own scripts for the force constants and sums", "known_error": "In our tests on crystals that r²SCAN makes magnetic metals, the highest optical frequency at Γ, without any longitudinal shift, was typically 4% from the measured one and at worst 19% (12 crystals), but it gave a stable ferromagnet (hcp Co) a large imaginary mode in two programs."}, "notes": ["The force constants are from frozen waves at 7 distinct wavevectors, on a superlattice that is at least 11 Å across.", "In its magnetic state the force constants repeat in a cell 2 times the primitive one, in which modes are counted.", "The electrons are smeared by 0.15 eV, which weakens any anomaly that comes from the Fermi surface.", "The modes are counted in a larger cell than the crystal's primitive one, and each wave holds several of the crystal's own. So Γ, the zone's boundary and a wave that doubles the cell are here the larger cell's, and no frequency counts as the crystal's value at one of those.", "The sums over the modes are given whether or not the crystal survives to each temperature, and leave out anharmonicity, thermal expansion, the electrons' part and the spins' part.", "The k-points can move a metal's low modes far: in our tests a denser mesh raised one by half in one metal, and made a large imaginary one real in another.", "An instability that the Fermi surface causes between the calculated wavevectors could be missed, as could a weak one to a uniform strain.", "The Debye temperature is that of a Debye spectrum with the same mean frequency, and can lie far from the usual one, which rests on the sound waves.", "Wavevectors q are in the reciprocal axes of the conventional cell.", "The values leave out spin–orbit coupling.", "The remaining notes are on the crystal's structure and ground state.", "r²SCAN can give a metal moments that are too large, or that the real one lacks, and can choose the wrong order."], "caution": "Some of these results are doubtful; see the notes after them.", "structure": {"cell": {"a": 4.121, "c": 7.176}, "sites": [["Rh", "4d", 0, 0.5, 0.25], ["V", "2a", 0, 0, 0], ["Sn", "2b", 0, 0, 0.5]], "relaxed_in": "r²SCAN", "starting_structure": "a measured one from the Crystallography Open Database"}, "values": {"has_imaginary_modes": false, "highest_frequency_cm-1": 257, "dispersion_in_the_larger_cell_cm-1": {"(ζ, 0, 0)": {"ζ = 0": [0, 0, 0, 98, 98, 120, 121, 121, 127, 129, 149, 160, 160, 172, 195, 195, 200, 200, 207, 228, 228, 243, 244, 244], "ζ = 1/8*": [32, 33, 51, 96, 102, 104, 123, 124, 129, 144, 153, 164, 165, 167, 193, 196, 197, 200, 210, 226, 228, 238, 242, 243], "ζ = 1/4*": [61, 63, 76, 94, 108, 114, 120, 125, 133, 156, 162, 164, 173, 176, 188, 189, 197, 199, 212, 220, 225, 228, 234, 239], "ζ = 3/8*": [71, 84, 90, 95, 108, 123, 135, 139, 139, 147, 172, 175, 178, 184, 187, 187, 192, 196, 209, 210, 214, 224, 228, 235], "ζ = 1/2": [81, 81, 100, 100, 111, 111, 142, 142, 157, 157, 163, 163, 189, 189, 190, 190, 190, 190, 205, 205, 214, 214, 231, 231]}, "(ζ, ζ, 0)": {"ζ = 0": [0, 0, 0, 98, 98, 120, 121, 121, 127, 129, 149, 160, 160, 172, 195, 195, 200, 200, 207, 228, 228, 243, 244, 244], "ζ = 1/8*": [37, 45, 75, 87, 101, 111, 119, 122, 131, 150, 157, 161, 161, 173, 192, 194, 198, 201, 212, 219, 233, 233, 236, 244], "ζ = 1/4*": [65, 68, 82, 102, 110, 119, 121, 130, 136, 137, 157, 162, 173, 175, 177, 177, 199, 205, 217, 219, 221, 228, 242, 247], "ζ = 3/8*": [56, 64, 95, 103, 112, 117, 120, 128, 135, 138, 141, 148, 155, 159, 166, 182, 184, 190, 222, 225, 244, 247, 249, 254], "ζ = 1/2": [54, 54, 89, 89, 118, 118, 121, 121, 128, 128, 137, 137, 154, 154, 173, 173, 182, 182, 228, 228, 251, 251, 257, 257]}, "(0, 0, ζ)": {"ζ = 0": [0, 0, 0, 98, 98, 120, 121, 121, 127, 129, 149, 160, 160, 172, 195, 195, 200, 200, 207, 228, 228, 243, 244, 244], "ζ = 1/8*": [17, 17, 31, 94, 94, 118, 124, 124, 127, 129, 152, 159, 159, 172, 194, 194, 199, 199, 208, 229, 229, 241, 244, 244], "ζ = 1/4*": [34, 34, 59, 86, 86, 113, 127, 128, 130, 130, 156, 156, 158, 172, 194, 194, 198, 198, 209, 232, 232, 235, 243, 243], "ζ = 3/8*": [49, 49, 76, 76, 81, 106, 127, 128, 136, 136, 151, 151, 164, 170, 194, 194, 197, 197, 213, 227, 235, 235, 241, 241], "ζ = 1/2": [61, 61, 65, 65, 96, 96, 127, 127, 141, 141, 146, 146, 168, 168, 194, 194, 197, 197, 219, 219, 237, 237, 240, 240]}}, "density_of_states": {"bin_width_cm-1": 20, "percent_of_modes": [0, 0, 2, 7, 5, 10, 13, 12, 9, 14, 10, 11, 6]}, "mean_frequency_cm-1": 161, "mean_frequency_by_element_cm-1": {"Rh": 144, "V": 203, "Sn": 153}, "debye_temperature_of_the_mean_frequency_K": 309, "widest_gap_cm-1": 0, "zero_point_energy_meV_per_atom": 29.9, "vibrational_free_energy_meV_per_atom": {"50 K": 30, "100 K": 26, "200 K": 7, "298 K": -23, "600 K": -157, "1000 K": -395}, "vibrational_entropy_J_per_K_mol_atoms": {"50 K": 2.9, "100 K": 10.9, "200 K": 24.5, "298 K": 33.6, "600 K": 50.6, "1000 K": 63.2}, "isochoric_heat_capacity_J_per_K_mol_atoms": {"50 K": 6.8, "100 K": 16.2, "200 K": 22.1, "298 K": 23.6, "600 K": 24.6, "1000 K": 24.8}, "isochoric_specific_heat_at_298_K_J_per_g_K": 0.252, "mean_on_site_force_constant_N_per_m": {"Rh": 139, "V": 129, "Sn": 184}, "rms_displacement_along_one_axis_at_298_K_Å": {"Rh": 0.074, "V": 0.071, "Sn": 0.069}, "rms_displacement_along_one_axis_at_0_K_Å": {"Rh": 0.036, "V": 0.042, "Sn": 0.033}, "rms_displacement_by_axis_at_298_K_Å": {"Rh": {"c": 0.085, "perpendicular to c": 0.068}, "V": {"c": 0.074, "perpendicular to c": 0.07}, "Sn": {"c": 0.07, "perpendicular to c": 0.068}}}, "ground_state": {"method": "r²SCAN", "program": "dft", "energy_above_hull_meV_per_atom": 0, "magnetic_order": "antiferromagnetic"}, "notes_on_the_results": {"notes": ["Those differ slightly, which adds to the error of any difference between the runs, and can by itself fail a check.", "At Γ the optical modes are at 98 (×2), 120, 121 (×2), 127, 129, 149, 160 (×2), 172, 195 (×2), 200 (×2), 207, 228 (×2), 243 and 244 (×2) cm⁻¹.", "On the zone's boundary, where a wave doubles the cell, the lowest mode at each point is 54 cm⁻¹ at q = (1/2, 1/2, 0), 61 cm⁻¹ at q = (0, 0, 1/2), 78 cm⁻¹ at q = (1/2, 0, 1/2), 81 cm⁻¹ at q = (1/2, 0, 0) and 92 cm⁻¹ at q = (1/2, 1/2, 1/2). The softest has 66% of its kinetic energy on Rh and 34% on Sn.", "The spectrum has no gap wider than 6 cm⁻¹.", "The forces are those of its calculated antiferromagnetic order at 0 K.", "The dispersion's lines are in the reciprocal axes of the conventional cell, and run from Γ up to the wave that doubles the cell in which modes are counted, so each point also has the modes that are folded onto it. A point with * is interpolated, which is least sure for the lowest branches, and can make a real mode imaginary.", "The remaining notes are on the crystal's structure and ground state.", "Learned potentials relaxed some other structures of this formula and put them higher, and DFT didn't calculate them, so one may still be lower."]}, "run_times": {"this_property": ["r²SCAN single point, 9 runs (16 atoms, 512 k-points, spin-polarised): 30 s to 4.0 min each on 16 vCPUs (AMD EPYC), summing to 30 min.", "r²SCAN single point, 18 runs (32 atoms, 256 k-points, spin-polarised): 21 to 50 min each on 16 vCPUs (AMD EPYC), summing to 12 h.", "r²SCAN single point, with its SCF unconverged, 2 runs (32 atoms, 256 k-points, spin-polarised): 61 to 67 min each on 16 vCPUs (AMD EPYC).", "phonopy, phonon spectrum and thermal properties from given force constants (8 atoms): 3 s on 4 vCPUs (AMD EPYC).", "phonopy, phonon density of states from given force constants (8 atoms): 2 s on 4 vCPUs (AMD EPYC).", "phonopy, phonon dispersion from given force constants (8 atoms): 3 s on 4 vCPUs (AMD EPYC).", "Together these used 226 vCPU-hours."]}}